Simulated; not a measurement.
{"formula": "C2N3S3", "space_group": "P2_1/c", "property": "Bader charges", "method": {"name": "r²SCAN+rVV10, with Bader's analysis of the density", "program": "our DFT code", "known_error": "In our tests on over 100 crystals, our DFT code's and VASP's mean charges of an element differed by 0.01 e in the median, and by about 0.3 e at most, in perchlorates, where our DFT code's match a calculation with all the electrons."}, "notes": ["Sites are numbered by element in the order of the structure's list, and are given only where an element's atoms differ by 0.05 e or more.", "A Bader charge is not an oxidation state: in a salt it's usually smaller, and in an alloy it also counts how the atoms share the space.", "Our own script averages the atoms' charges, and gives any maximum of the density on a bond between two like atoms of a non-metal or metalloid to those atoms.", "The remaining notes are on the crystal's structure and ground state.", "r²SCAN+rVV10 can choose the wrong magnetic order, or give one to a crystal that really has none."], "caution": "The crystal's structure or ground state is in some doubt; see the notes after the results.", "structure": {"cell": {"a": 9.33, "b": 3.573, "c": 14.919, "beta": 104.67}, "sites": [["C", "4e", 0.1746, 0.2423, 0.0843], ["C", "4e", 0.3205, 0.1224, 0.6274], ["N", "4e", 0.1503, 0.1919, 0.9943], ["N", "4e", 0.187, 0.192, 0.7566], ["N", "4e", 0.4047, 0.0698, 0.5699], ["S", "4e", 0.0652, 0.1793, 0.1608], ["S", "4e", 0.3035, 0.1858, 0.4661], ["S", "4e", 0.3514, 0.062, 0.7459]], "relaxed_in": "r²SCAN+rVV10", "starting_structure": "a measured one from the Crystallography Open Database"}, "values": {"mean_charges_e": {"C": 0.45, "N": -1.3, "S": 1.0}, "charges_of_unlike_sites_e": {"S1": 0.89, "S2": 1.31, "S3": 0.81}, "mean_basin_volumes_Å3": {"C": 7.9, "N": 15.2, "S": 19.6}}, "ground_state": {"method": "r²SCAN+rVV10", "program": "our DFT code", "energy_above_hull_meV_per_atom": 438, "magnetic_order": "antiferromagnetic"}, "notes_on_the_results": {"notes": ["The remaining notes are on the crystal's structure and ground state.", "Its volume ends 6% smaller than in the measured structure from which it began. The calculation leaves out thermal and zero-point expansion.", "Where a spin is spread over several atoms, as here, the gap in r²SCAN+rVV10 was typically about half of HSE06's in our tests."]}, "run_times": {"this_property": ["Our DFT code, r²SCAN+rVV10 single point with Bader charges (64 atoms, 50 k-points, spin-polarised): 4.6 min on 16 vCPUs (AMD EPYC)."]}}